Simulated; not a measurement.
{"formula": "Mn7Ru6", "space_group": "C2", "property": "magnetic ground state among collinear orders", "method": {"name": "r²SCAN", "program": "dft", "known_error": "On metals of V to Ni other than oxides and halides in our tests, it told rightly whether a magnet has a net moment or is an antiferromagnet in 82 of 96, made strong magnets' net moments 14% too large on average, and gave moments to 13 of 22 that have no magnetic order. Its competing phases and elements may have used any of our builds. Put on one zero, their energies agreed within 0.13 meV per atom in nine of ten, but about one magnetic run in fifty ended in another state."}, "notes": ["The moments are spins alone, and a site's is that within a sphere whose radius is about 0.4 of its atom's shortest bond.", "A label such as Mn1 counts that element's sites, in the structure's order.", "Plain r²SCAN's moments in the antiferromagnetic metals that we tested were about right where the measured ones are large, but 1 to 2 μB too high where those are about 2 μB or less. Plain r²SCAN also gives moments, small or large, to many metals that have no magnetic order.", "r²SCAN's large moments on Mn made several metals' volumes over 5% too large in our tests."], "caution": "Some of these results are doubtful; see the notes after them.", "values": {"magnetic_order": "antiferromagnetic", "kind_of_order_is_decided_in_this_method": true, "net_moment_μB_per_formula_unit": 0.0, "site_moments_μB": {"Mn1": [3.26, -3.26], "Mn4": [2.93, -2.93], "Mn3": [2.98, -2.98], "Mn2": [2.94, -2.94], "Ru3": [0.26, -0.26], "Ru2": [0.11, -0.11], "Ru1": [0.23, -0.23]}, "list_of_orders": [{"order": "the ground state's order (spins opposed in 2/3 of the Mn–Mn pairs at 2.38 Å, 2/3 at 2.44 Å, 2/3 at 2.48 Å and 1/3 at 4.32 Å)", "energy_meV_per_magnetic_atom": -339}, {"order": "spins opposed in 2/3 of the Mn–Mn pairs at 2.38 Å, 2/3 at 2.44 Å, 2/3 at 2.48 Å and 2/3 at 4.32 Å", "energy_meV_per_magnetic_atom": -317}, {"order": "spins opposed in 2/3 of the Mn–Mn pairs at 2.38 Å, none at 2.44 Å, all at 2.48 Å and none at 4.32 Å", "energy_meV_per_magnetic_atom": -287}, {"order": "spins opposed in 2/3 of the Mn–Mn pairs at 2.38 Å, 2/3 at 2.44 Å, 1/3 at 2.48 Å and 1/3 at 4.32 Å", "energy_meV_per_magnetic_atom": -252}, {"order": "parallel spins on Mn with Ru opposed (2.0 to 3.1 μB on Mn)", "energy_meV_per_magnetic_atom": 0}]}, "structure": {"cell": {"a": 8.464, "b": 4.758, "c": 9.039, "beta": 108.95}, "sites": [["Mn", "2a", 0, 0, 0], ["Mn", "4c", 0.0961, 0.9691, 0.7729], ["Mn", "4c", 0.1556, 0.7233, 0.2479], ["Mn", "4c", 0.1672, 0.2308, 0.241], ["Ru", "4c", 0.0525, 0.4561, 0.6406], ["Ru", "4c", 0.1489, 0.5063, 0.965], ["Ru", "4c", 0.1567, 0.9877, 0.4978]], "relaxed_in": "r²SCAN", "starting_structure": "a calculated one from the Alexandria database"}, "ground_state": {"method": "r²SCAN", "program": "dft", "energy_above_hull_meV_per_atom": 209}, "notes_on_the_results": {"notes": ["By their coarse meshes of k-points, the list's energies can be several meV off.", "The crystal's relaxation began in space group R-3m with 13 atoms in the primitive cell, and didn't keep that symmetry.", "Spins are opposed in all of the Mn2–Mn4 pairs at 2.34 Å and in all of the Mn3–Mn4 pairs at 2.35 Å.", "This is the lowest state found from 35 collinear starts. The list's distances and energies, per Mn, are from rougher runs with fewer k-points, on one structure from earlier in the search, far from the final one. With the two compared states relaxed and with the full k-points, this state lies 210 meV per Mn below the state that parallel spins led to. Some spins of a parallel start turned over by themselves, so there is no relaxed parallel state to compare with. The list leaves out further states, from −161 up.", "By our own fit to the orders' energies, the couplings compete. So a non-collinear order, which this search leaves out, is likely to be lower."]}}